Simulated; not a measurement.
{"formula": "CaPd(PO4)2", "space_group": "P-3", "property": "band gap under pressure", "method": {"name": "r²SCAN, from cells of slightly less and more volume with the shape and atoms relaxed, at 0 K", "program": "dft", "known_error": "In our tests of r²SCAN on nine mostly stiff crystals without moments, the gap's dE/d ln V was on average 1.0 eV from the measured one and its dE/dP 7 meV per GPa, though a soft crystal's error per GPa can be many times that."}, "notes": ["The remaining notes are on the crystal's structure and ground state.", "In our tests on compounds of Rh, Ir, Pd, Pt or Au with oxygen or a halogen, the gap in r²SCAN was typically 30 to 50% narrower than HSE06's, which may itself be too wide."], "structure": {"cell": {"a": 4.72, "c": 7.123}, "sites": [["Ca", "1a", 0, 0, 0], ["Pd", "1b", 0, 0, 0.5], ["P", "2d", "1/3", "2/3", 0.2569], ["O", "2d", "1/3", "2/3", 0.045], ["O", "6g", 0.0369, 0.3376, 0.3212]], "relaxed_in": "r²SCAN", "starting_structure": "a calculated one from the Alexandria database"}, "values": {"gap_slope_with_pressure_meV_per_GPa": 19.1, "gap_slope_with_log_volume_eV": -1.38, "least_direct_gap_slope_with_log_volume_eV": -1.84, "hydrostatic_bulk_modulus_GPa": 72.2}, "ground_state": {"method": "r²SCAN", "program": "dft", "energy_above_hull_meV_per_atom": 61, "band_gap_eV": 2.05, "magnetic_order": "none"}, "notes_on_the_results": {"notes": ["With 2% less and more volume (steps of 0.02 in ln V), and the shape and atoms relaxed, the pressure changes by +1.51 and −1.38 GPa, which is a bulk modulus of 72.2 GPa. Each 1% of volume changes a by 0.31% and c by 0.38%.", "The r²SCAN gap changes by +27 meV when squeezed and by −28 meV when stretched, so dE/d ln V is −1.38 eV and dE/dP is 19.1 meV per GPa.", "The least direct gap changes by +37 meV when squeezed and by −37 meV when stretched, so its dE/d ln V is −1.84 eV and its dE/dP is 25.5 meV per GPa."]}, "run_times": {"this_property": ["r²SCAN relaxation in a fixed cell, 5 runs (12 atoms, 384 k-points): from 8 s (2 steps) to 13 s (5 steps) on 16 vCPUs (AMD EPYC), summing to 52 s.", "r²SCAN single point with band energies, 3 runs (12 atoms, 81 k-points, bands at 35 k-points): 11 to 12 s each on 4 vCPUs (Intel Xeon), summing to 35 s.", "Together these used 16 vCPU-minutes."]}}